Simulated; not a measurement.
{"formula": "Sr2SiO4", "space_group": "Pnma", "property": "core-level shift in X-ray photoemission", "of": {"line": "O 1s", "reference": "IrO₂, in space group 136"}, "method": {"name": "r²SCAN without spin–orbit coupling, with a core electron taken out of one atom in a supercell of 56 atoms, and the valence electrons relaxed (ΔSCF). Our own script subtracts the reference crystal's result", "program": "VASP 6.6.1, with our DFT code and pydefect 0.10.1 for a charged supercell's images", "known_error": "In our tests on 16 lines of oxides with a gap, 11 shifts were 0.4 to 1.5 eV above the measured ones, by 1.1 on average, and the others, which were Ti's and those of the narrow-gap Bi₂O₂Se, were up to 0.8 below them."}, "notes": ["The hole leaves the supercell charged. The screening part includes a correction of +0.72 eV for its periodic images, with the electrons' permittivity of 3.1 to 3.2 that our DFT code gives in r²SCAN.", "Counted from the valence band's top, as the known error's measurements of such crystals are too, a shift tells as much of that top as of the atom's charge. Counted from the Fermi level, as most spectra are, the line would lie higher by up to that top's real distance from the conduction band. The top is r²SCAN's, whose error differs between kinds of state, so a small shift between two crystals with unlike tops may be the functional's.", "The sites of O are numbered as the structure lists them, and a value without a site is the mean over its atoms.", "A positive shift is a higher binding energy than the reference's. The initial-state part is from the level's depth in the ground state, and the screening part is positive where the hole is screened less well than in the reference. Satellites, vibrations and surfaces are left out.", "The level's depth is from the crystal's own cell, and the screening part from two runs of the supercell with the same settings, with the hole and without. There the hole's atom is a species of its own, and the others may have softer PAW files.", "The reference was calculated at its measured structure.", "The remaining notes are on the crystal's structure and ground state.", "A real form can lie above another if it is made at high pressure or temperature. DFT can also misrank two forms, as r²SCAN puts rutile above anatase, and hcp Co above bcc.", "The gap in r²SCAN is typically 20 to 30% too narrow, by our tests."], "caution": "The crystal's structure or ground state is in some doubt; see the notes after the results.", "structure": {"cell": {"a": 7.076, "b": 5.601, "c": 9.82}, "sites": [["Sr", "4c", 0.0038, 0.25, 0.1965], ["Sr", "4c", 0.3449, 0.25, 0.9253], ["Si", "4c", 0.2788, 0.25, 0.5795], ["O", "4c", 0.0072, 0.25, 0.9259], ["O", "4c", 0.1844, 0.25, 0.426], ["O", "8d", 0.1982, 0.012, 0.6549]], "relaxed_in": "r²SCAN", "starting_structure": "a calculated one from the Materials Project"}, "values": {"binding_energy_from_the_valence_band_top_eV": 528.38, "binding_energy_shift_eV": -1.62, "initial_state_part_eV": -3.99, "screening_part_eV": 2.37, "binding_energy_from_the_valence_band_top_by_site_eV": {"O1": 528.25, "O2": 528.49, "O3": 528.39}, "binding_energy_shift_by_site_eV": {"O1": -1.75, "O2": -1.51, "O3": -1.61}, "initial_state_part_by_site_eV": {"O1": -4.12, "O2": -3.87, "O3": -3.98}, "screening_part_by_site_eV": {"O1": 2.37, "O2": 2.36, "O3": 2.37}, "counted_from": "the valence band's top", "reference_counted_from": "the Fermi level"}, "ground_state": {"method": "r²SCAN", "program": "our DFT code", "energy_above_hull_meV_per_atom": 6, "magnetic_order": "none"}, "notes_on_the_results": {"notes": ["The remaining notes are on the crystal's structure and ground state.", "The crystal lies 6 meV per atom above another structure of this formula, one from the Materials Project in space group P2_1/c."]}, "run_times": {"this_property": ["Our DFT code, r²SCAN DFPT permittivity and Born charges with their ground state (28 atoms, 24 k-points): 60 s on 16 vCPUs (AMD EPYC).", "pydefect, image-charge correction: 1 s on 4 vCPUs (Intel Xeon).", "Its runs, timed or not, include those on its reference."]}}